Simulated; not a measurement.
{"what": "The passage of one Ir atom through monolayer 1H-WSe₂ with two Se vacancies, one in each face and as close as they can be.", "series": ["Metals through monolayer 1H-WSe₂ with two Se vacancies, one in each face and as close as they can be (the metal changes)", "Ir through openings in monolayer 1H-WSe₂ (the opening changes)", "Ir through sheets with two chalcogen vacancies, one in each face and as close as they can be (the sheet changes)"], "method": "Plane-wave PAW DFT in our DFT code, with a smooth cutoff about 570 eV, Gaussian smearing of 0.01 eV, a dipole correction and a search for lower electronic states at each minimum and top. Structures, and every value that names no other method, are from r²SCAN+rVV10 on Γ alone, at its own lattice constant. The values of HSE06+rVV10, rev-vdW-DF2, RPBE are single points at those structures, and not their own minima or saddles. HSE06's rVV10 has our DFT code's own fitted damping. RPBE has no dispersion. Each value under energies includes the change that r²SCAN+rVV10 gave on a Γ-centred 3×3 k-mesh. The periodic cell is neutral, with one guest, and the sheet free-standing, with no substrate, metal film or field. Energies are static, with no zero-point or thermal terms, and with collinear spin and no spin–orbit coupling.", "search": "The learned potential PET-MAD-S 1.6 proposed the structures: it dropped the atom on up to ten spots of each face (or of one, where they're alike) and put it at 16 random places in the sheet, all within 2.5 Å of the defect's middle, and relaxed 8 ways through, of which 1 had its minima relaxed in DFT. The minima and tops given here were then relaxed in r²SCAN+rVV10, with every atom free and the cell fixed, the tops by a climbing elastic band. The atom was also dropped into the widest channel in r²SCAN+rVV10 itself. The path is the lowest over all those hops, which may be joined through copies by symmetry. Hops that looked far lower than the highest weren't climbed. No path was tried on which the atom stays behind in place of one of the sheet's, so a lower route may exist.", "lab_check": "The barriers are unchecked, as we found no measured one for a metal's passage through a known opening. Against related measurements, mostly on supported sheets or bulk crystals, r²SCAN+rVV10 missed two of our marks. Taking a top under the free atom's energy plus 0.3 eV as passable, it gave 4 of 5 reported outcomes (3 of them inferred with DFT's help), but not the only one that was blocked, Au at bilayer silica. For K on graphene it gave a binding 46% (0.46 eV) stronger, and a height just over 7% lower, than those on graphite, against marks of 25% and 7%. It met our marks on 6 bond lengths in graphene's holes (1.2% off on average; 4 are EXAFS fits of N-doped carbon powders) and on adatoms' sites and magnetism (5 of 6 right, but not Co's site).", "known_errors": "The search can miss a lower path or minimum. A second one, with other random starts and twice the effort, moved 5 of 58 random cases' barriers by over 0.1 eV: one down by 0.4 eV (53%), and four up by 8 to 14%. Another learned potential led DFT to a barrier over 0.1 eV lower in 2 of 27 (by 4 to 5%), and to such a deeper minimum in 1 of 28 (by 7% of its binding). Cells about twice as large moved 10 barriers by 0.05 eV on average (1.5% of their mean, but 45% of the smallest), and their binding energies by up to 7%, though the cases that depend most on the k-mesh weren't among them. In 4 cases VASP, on the same structures, differed by up to 0.02 eV in the barrier (at most 8%) and up to 0.13 eV in the binding energy (29% of that one).", "definitions": "A minimum counts if the guest has pulled none of the sheet's atoms from its place and lies within 3.3 Å of the defect's axis, or else only where no other was found. A landing is the lowest such one that an atom dropped from that side relaxed into, which can lie within the sheet, or at which the proposed paths stopped at over 2.2 Å from the middle on that side, if the way from there has the same top. A barrier is the path's top over that landing, so it leaves out the energy to get away again afterwards. The binding energy is the free atom's and the empty sheet's, less that of the deepest minimum that counts, which needn't lie on the path. A height is over the sheet's middle plane, as that lies about the atom. The solid metal is fcc Ir.", "empty_sheet": {"cell": "W27Se52", "unstrained_lattice_constant_A": 3.299, "faces_are_alike": true, "widest_straight_channel_radius_to_the_nuclei_A": 1.79, "cell_moment_muB": {"r²SCAN+rVV10": 0.0, "HSE06+rVV10": 0.0, "rev-vdW-DF2": 0.0, "RPBE": 0.0}, "highest_filled_and_lowest_empty_level_from_the_upper_vacuum_eV": {"r²SCAN+rVV10": [-5.39, -4.09], "HSE06+rVV10": [-5.62, -3.93]}, "about": "This is the lowest form that was found from starts near the plain cut. One whose atoms have hopped to other sites could be lower.", "largest_move_as_the_opening_relaxed_A": 0.29}, "free_atom_moment_muB": {"r²SCAN+rVV10": 3.0, "HSE06+rVV10": 3.0, "rev-vdW-DF2": 3.0, "RPBE": 3.0}, "outcome": "In r²SCAN+rVV10 the opening holds the atom 2.9 eV more tightly than the perfect sheet does, so getting away costs more than passing.", "energies": {"barrier_from_above_eV": {"r²SCAN+rVV10": 0.69, "HSE06+rVV10": 0.84, "rev-vdW-DF2": 0.8, "RPBE": 1.08}, "binding_energy_eV": {"r²SCAN+rVV10": 5.41, "HSE06+rVV10": 5.37, "rev-vdW-DF2": 5.63, "RPBE": 4.45}, "top_over_the_free_atom_eV": {"r²SCAN+rVV10": -4.72, "HSE06+rVV10": -4.53, "rev-vdW-DF2": -4.82, "RPBE": -3.36}, "deepest_minimum_over_the_solid_metal_eV": {"r²SCAN+rVV10": 2.17}, "top_over_the_solid_metal_eV": {"r²SCAN+rVV10": 2.86}, "deepest_minimum_over_an_adatom_on_the_perfect_sheet_eV": {"r²SCAN+rVV10": -2.86, "HSE06+rVV10": -2.87, "rev-vdW-DF2": -2.8, "RPBE": -2.61}, "top_over_an_adatom_on_the_perfect_sheet_eV": {"r²SCAN+rVV10": -2.17, "HSE06+rVV10": -2.03, "rev-vdW-DF2": -1.99, "RPBE": -1.52}}, "agreement": {"barrier_from_above": "The 4 functionals span 0.39 eV (57% of r²SCAN+rVV10's value), and agree on the sign.", "binding_energy": "The 4 functionals span 1.18 eV (22% of r²SCAN+rVV10's value), and agree on the sign.", "top_over_the_free_atom": "The 4 functionals span 1.46 eV (31% of r²SCAN+rVV10's value), and agree on the sign."}, "rates": {"about": "log₁₀ of the passages a second of an atom at the upper landing, by Arrhenius's law with an assumed, and not calculated, attempt frequency of 10¹³ per second. It leaves out getting away on the far side, and the atom's leaving by easier ways.", "at_100_C": {"r²SCAN+rVV10": 3.7, "HSE06+rVV10": 1.7, "rev-vdW-DF2": 2.2, "RPBE": -1.6, "spread_in_decades": 5.3}, "at_400_C": {"r²SCAN+rVV10": 7.8, "HSE06+rVV10": 6.7, "rev-vdW-DF2": 7.0, "RPBE": 4.9, "spread_in_decades": 2.9}}, "landing_from_above": {"height_A": 1.84, "nearest_neighbours_A": {"W": [2.52, 2.53, 2.53]}, "guest_hirshfeld_moment_muB": 0.77, "guest_bader_charge_e": -0.51, "largest_move_of_a_sheet_atom_A": 0.15, "cell_moment_muB": {"r²SCAN+rVV10": 1.0, "HSE06+rVV10": 1.0, "rev-vdW-DF2": 1.0, "RPBE": 1.0}, "highest_filled_and_lowest_empty_level_from_the_upper_vacuum_eV": {"r²SCAN+rVV10": [-4.98, -4.37], "HSE06+rVV10": [-5.35, -3.92]}}, "top_of_the_path": {"height_A": -0.08, "nearest_neighbours_A": {"W": [2.31, 2.32, 2.32]}, "guest_hirshfeld_moment_muB": 0.08, "guest_bader_charge_e": -0.85, "sheet_bonds_opened": ["W–W from 2.80 to 3.93 Å", "W–W from 2.80 to 4.06 Å", "W–W from 2.81 to 4.05 Å"], "largest_move_of_a_sheet_atom_A": 0.76, "cell_moment_muB": {"r²SCAN+rVV10": 1.0, "HSE06+rVV10": 1.0, "rev-vdW-DF2": 1.0, "RPBE": 1.0}, "highest_filled_and_lowest_empty_level_from_the_upper_vacuum_eV": {"r²SCAN+rVV10": [-5.01, -4.84], "HSE06+rVV10": [-5.25, -4.86]}, "energy_of_bending_the_sheet_alone_eV": 4.42}, "path": {"about": "From above to below, in r²SCAN+rVV10, without the finer mesh. Energies count from the landing from above, and the images' include the smearing's entropy.", "steps": [{"minimum_eV": 0.0, "height_A": 1.84, "nearest_neighbours_A": {"W": [2.52, 2.53, 2.53]}}, {"hop": "climbed", "top_eV": 0.46, "images_height_A": [1.84, 1.52, 1.13, 0.86, 0.6], "images_eV": [0.0, 0.2, 0.46, 0.35, 0.26], "images_cell_moment_muB": [1.0, 1.0, 1.0, 1.0, 1.0]}, {"minimum_eV": 0.26, "height_A": 0.6, "nearest_neighbours_A": {"W": [2.35, 2.35, 2.35]}}, {"hop": "climbed", "top_eV": 0.67, "images_height_A": [0.6, 0.25, -0.08, -0.43, -0.6], "images_eV": [0.26, 0.47, 0.67, 0.31, 0.26], "images_cell_moment_muB": [1.0, 1.0, 1.0, 1.0, 1.0]}, {"minimum_eV": 0.26, "height_A": -0.6, "nearest_neighbours_A": {"W": [2.35, 2.35, 2.35]}}, {"hop": "a copy of another by symmetry", "top_eV": 0.46, "images_height_A": [-0.6, -0.86, -1.13, -1.52, -1.84], "images_eV": [0.26, 0.35, 0.46, 0.2, 0.0], "images_cell_moment_muB": [1.0, 1.0, 1.0, 1.0, 1.0]}, {"minimum_eV": 0.0, "height_A": -1.84, "nearest_neighbours_A": {"W": [2.52, 2.53, 2.53]}}], "crosses_this_far_from_the_axis_A": 0.1}, "structures": {"about": "Cartesian positions in Å, from r²SCAN+rVV10, of the guest and of 24 of the sheet's atoms about its way.", "cell": [[14.846, 8.572, 0.0], [-14.846, 8.572, 0.0], [0.0, 0.0, 17.0]], "empty": ["W 3.25 -1.87 0.00", "W 1.40 0.81 0.00", "Se 3.16 0.02 1.65", "Se 3.16 0.02 -1.65", "W 4.89 0.95 0.00", "W -1.40 0.81 0.00", "W -3.27 3.76 0.00", "Se -1.59 2.73 1.65", "Se -1.59 2.73 -1.65", "W 0.00 3.75 0.00", "Se 1.59 2.73 1.65", "Se 1.59 2.73 -1.65", "W 3.27 3.76 0.00", "W -1.62 -4.71 0.00", "W -3.25 -1.87 0.00", "Se -1.56 -2.74 1.65", "Se -1.56 -2.74 -1.65", "W 1.62 -4.71 0.00", "W 0.00 -1.62 0.00", "Se 1.56 -2.74 1.65", "Se 1.56 -2.74 -1.65", "W -4.89 0.95 0.00", "Se -3.16 0.02 1.65", "Se -3.16 0.02 -1.65"], "landing_from_above": ["Ir 0.00 0.00 1.87", "W 3.27 -1.89 0.03", "W 1.52 0.88 0.06", "Se 3.24 0.01 1.69", "Se 3.19 0.00 -1.64", "W 4.91 0.95 0.00", "W -1.52 0.88 0.06", "W -3.28 3.78 0.00", "Se -1.63 2.80 1.69", "Se -1.60 2.76 -1.64", "W 0.00 3.77 0.03", "Se 1.63 2.80 1.69", "Se 1.60 2.76 -1.64", "W 3.28 3.78 0.00", "W -1.64 -4.73 0.00", "W -3.27 -1.89 0.03", "Se -1.61 -2.81 1.69", "Se -1.59 -2.76 -1.64", "W 1.64 -4.73 0.00", "W 0.00 -1.76 0.06", "Se 1.61 -2.81 1.68", "Se 1.59 -2.76 -1.64", "W -4.92 0.95 0.00", "Se -3.24 0.01 1.69", "Se -3.19 0.00 -1.64"], "top_of_the_path": ["Ir 0.00 -0.06 -0.08", "W 3.23 -1.87 -0.01", "W 1.97 1.17 0.02", "Se 3.34 -0.01 1.72", "Se 3.32 0.01 -1.71", "W 4.98 0.92 0.00", "W -1.97 1.17 0.02", "W -3.31 3.89 0.01", "Se -1.66 2.92 1.74", "Se -1.67 2.92 -1.71", "W 0.00 3.78 0.00", "Se 1.66 2.92 1.74", "Se 1.67 2.92 -1.71", "W 3.31 3.89 0.01", "W -1.73 -4.81 -0.01", "W -3.23 -1.88 -0.01", "Se -1.67 -2.91 1.70", "Se -1.71 -2.94 -1.76", "W 1.73 -4.81 -0.01", "W 0.00 -2.38 -0.08", "Se 1.67 -2.91 1.70", "Se 1.71 -2.93 -1.76", "W -4.98 0.92 0.00", "Se -3.33 -0.01 1.72", "Se -3.32 0.01 -1.71"]}, "run_times": ["relaxation with r²SCAN+rVV10 in our DFT code (3 atoms): 8 s on 8 vCPUs (AMD EPYC).", "starting structures, relaxed by the learned potential PET-MAD-S 1.6 (79 atoms): 44 s on 4 vCPUs (AMD EPYC).", "r²SCAN+rVV10 relaxations in our DFT code, with searches for lower electronic states, 18 runs (79 to 80 atoms): 139 to 951 s each on 16 vCPUs (AMD EPYC).", "a search for resting places and paths, by the learned potential PET-MAD-S 1.6 (80 atoms): 883 s on 8 vCPUs (AMD EPYC).", "r²SCAN+rVV10 climbing elastic band in our DFT code, with a search for lower electronic states at its top, 2 runs (80 atoms): 1,823 to 3,820 s each on 16 vCPUs (AMD EPYC).", "single points in our DFT code, with searches for lower electronic states, by r²SCAN+rVV10, rev-vdW-DF2, RPBE, 4 runs (1 to 80 atoms): 139 to 2,394 s each on 16 vCPUs (AMD EPYC).", "HSE06+rVV10 single point in our DFT code, started from r²SCAN+rVV10's, with searches for lower electronic states, 4 runs (1 to 80 atoms): 32 to 155 s each on one H200.", "single points in our DFT code, with searches for lower electronic states, by r²SCAN+rVV10 (79 atoms): 1,549 s on 16 vCPUs (AMD EPYC).", "r²SCAN+rVV10 relaxation of the solid metal in our DFT code (1 atoms): 9 s on 8 vCPUs (AMD EPYC)."]}